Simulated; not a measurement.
{"formula": "PaN", "space_group": "Fm-3m", "property": "surface energy and work function", "of": {"face": "(1 1 1)", "termination": "half a plane of N, with Pa at 1.43 Å beneath it as cut"}, "method": {"name": "r²SCAN on a slab", "program": "dft", "known_error": "In our r²SCAN tests, work functions were 0.2 eV too low on average and up to 0.7 (37 faces of 16 crystals), and five elements' mean surface energies within 21% of measurement; compounds' are untested."}, "notes": ["The slab has no spin, so any moment that Pa would take up at the face is left out.", "The surface stress is rough: in our test on one face of a metal, it went from 0.8 to 1.9 N/m with the mesh and the thickness.", "The cut leaves half of one plane on each side, and a face that ends in a whole plane can have very different values.", "The cut breaks 28.3 Pa–N (2.47 Å) and 28.3 Pa–Pa (3.50 Å) bonds per nm², for the two new faces together.", "The slab is bare and stoichiometric. A learned potential (PET-OMat) chose its cut and starting positions, from which r²SCAN relaxed it. A reconstruction may have been missed, and no other thickness was tried.", "The values leave out spin–orbit coupling.", "The remaining notes are on the crystal's structure and ground state.", "Few compounds of Pa have been made, so a missing competing phase is likelier than usual.", "DFT can miss strong correlation in the 5f bands of protactinium, so the real states at the Fermi level may be quite different."], "caution": "Some of these results are doubtful; see the notes after them.", "structure": {"cell": {"a": 4.945}, "sites": [["Pa", "4a", 0, 0, 0], ["N", "4b", 0.5, 0.5, 0.5]], "relaxed_in": "r²SCAN", "starting_structure": "a calculated one from the Materials Project", "slab": {"atoms": 20, "thickness_A": 14.3, "surface_cell": {"a": 3.5, "b": 6.06, "gamma": 90.0}}}, "values": {"surface_energy_J_per_m2": 2.24, "work_function_eV": 3.71, "tensile_surface_stress_averaged_over_directions_N_per_m": 1.0, "outer_atoms_move_out_from_slab_middle_A": {"N": -0.53}}, "ground_state": {"method": "r²SCAN", "program": "dft", "energy_above_hull_meV_per_atom": 0, "magnetic_order": "none"}, "notes_on_the_results": {"notes": ["Those differ slightly, which adds to the error of any difference between the runs, and can by itself fail a check.", "Another cut of this face gives 2.23 J/m², as the mean of its two sides."]}, "run_times": {"this_property": ["The learned potential PET-OMat, first guess at the structure, which DFT may not use (2 atoms): 9 s on 4 vCPUs (AMD EPYC).", "The learned potential PET-OMat, screening and relaxations of candidate slabs, 3 runs (at most 112 atoms): from 18 s (1 face) to 33 s (7 faces) on 16 vCPUs (Intel Xeon), summing to 73 s.", "r²SCAN relaxation in a fixed cell, 2 runs (121 k-points, cell with vacuum): 34 s (10 atoms, 4 steps) and 41 s (12 atoms, 5 steps) on 16 vCPUs (AMD EPYC).", "r²SCAN single point, 4 runs: from 21 s (2 atoms, 5,888 k-points) to 64 s (10 atoms, 256 k-points, cell with vacuum) on 4 vCPUs (AMD EPYC), summing to 2.7 min.", "r²SCAN relaxation in a fixed cell, 3 runs (cell with vacuum, 5 steps): from 21 s (18 atoms, 88 k-points) to 1.8 min (36 atoms, 48 k-points) on 16 vCPUs (AMD EPYC), summing to 2.6 min.", "r²SCAN single point, 3 runs (cell with vacuum): from 19 s (18 atoms, 176 k-points) to 72 s (36 atoms, 88 k-points) on 16 vCPUs (AMD EPYC), summing to 1.9 min.", "r²SCAN single point, 3 runs: from 37 s (2 atoms, 6,688 k-points) to 62 s (4 atoms, 3,344 k-points) on 4 vCPUs (AMD EPYC), summing to 2.5 min.", "Together these used 2.2 vCPU-hours.", "These runs were for 5 cuts of its faces together."]}}